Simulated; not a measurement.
{"formula": "K2ReI4Cl2", "space_group": "C2/m", "property": "refractive index and optical absorption", "method": {"name": "r²SCAN+rVV10 by independent particles, moved to HSE06's gap, without excitons, local fields, phonons or spin–orbit coupling", "program": "dft", "known_error": "We have no test on magnets, and in our tests on 54 other crystals with direct gaps over 1.2 eV, it missed the refractive index measured below the gap by 3% on average."}, "notes": ["In a magnet one shift for all transitions is crude, and those within an ion's own shell, which colour many such crystals, are missing. If p, d or f levels of Re and I form a band edge, spin–orbit coupling mixes them, which can brighten a weak or forbidden transition, though not one that parity forbids, and can shrink the spread between polarisations.", "Spin–orbit coupling, which is left out, may change the gap and this spectrum.", "The onsets share the error of HSE06's gap. In our one test on a magnet of a 4d or 5d metal HSE06's gap was about 2 eV wider than the measured one, and in 44 magnetic insulators of 3d metals it missed by 0.7 eV on average.", "The remaining notes are on the crystal's structure and ground state.", "Without a U, the gap in r²SCAN+rVV10 of a compound with moments on an open d shell can be several times too narrow.", "With spin–orbit coupling a gap in r²SCAN+rVV10 is usually too narrow, so it needn't be nearer the real one than the gap without.", "The magnetic orders were compared without spin–orbit coupling, which is strong on Re, and can change which is lowest.", "r²SCAN+rVV10 can choose the wrong magnetic order, or give one to a crystal that really has none."], "values": {"refractive_index_at_long_wavelengths": 2.13, "electronic_permittivity": 4.53, "refractive_index_at_589_nm": 2.33, "refractive_index_at_589_nm_by_polarisation": {"nearly perpendicular to the bc plane": 2.1, "at 15° from c": 2.41, "at 12° from b": 2.46}, "birefringence_at_long_wavelengths": 0.211, "birefringence_at_589_nm": 0.359, "abbe_number": null, "onset_of_direct_absorption_at_1_per_μm_eV": 2.52, "onset_above_band_gap_eV": 0.31, "onset_of_direct_absorption_at_10_per_μm_eV": 2.66, "direct_absorption_at_589_nm_per_μm": 0, "efficiency_of_an_ideal_solar_cell_0.5_μm_thick_by_direct_absorption_percent": 11.2}, "structure": {"cell": {"a": 12.663, "b": 7.882, "c": 7.909, "beta": 128.91}, "sites": [["K", "4i", 0.2492, 0, 0.7941], ["Re", "2a", 0, 0, 0], ["I", "8j", 0.0328, 0.2447, 0.275], ["Cl", "4i", 0.2358, 0, 0.1855]], "relaxed_in": "r²SCAN+rVV10", "starting_structure": "a calculated one from the Alexandria database"}, "ground_state": {"method": "r²SCAN+rVV10", "program": "dft", "energy_above_hull_meV_per_atom": 15, "magnetic_order": "antiferromagnetic"}, "notes_on_the_results": {"notes": ["Every transition is moved up by 0.77 eV, which makes the least direct gap 2.29 eV, as in HSE06. The band gap in HSE06 is 2.21 eV, and without phonons nothing is absorbed between the two.", "The transition across r²SCAN+rVV10's least direct gap is forbidden or nearly so: its Kane energy 2|p|²/m is under 0.01 eV. The first transition at that point whose mean Kane energy is 1 eV or more lies 2.24 eV higher.", "Some polarisation reaches 1 per μm at 2.48 eV, and at 2.79 eV all of them do, a spread of 0.30 eV. The first polarisation lies at 10° from c and the last perpendicular to the bc plane, 86° apart.", "Up to 9 eV, the mean ε₂, smoothed by 0.1 eV, has peaks of 3.3 at 2.8 eV, 3.6 at 4.4 eV and 5.2 at 8.1 eV.", "The mean index rises by 0.4315 from 656 to 486 nm, for an Abbe number of 3.1, which doesn't count, since the crystal absorbs at or near those wavelengths.", "Sunlight (AM1.5G) offers 10.5 mA/cm² above the band gap of 2.21 eV, of which a film 500 nm thick on a mirror, with no reflection at its front, absorbs 6.4 by direct transitions. With only the radiative loss of a perfect absorber with that gap, a film's efficiency would be 11.2%."]}, "run_times": {"this_property": ["HSE06 single point with band energies (18 atoms, 12 k-points, bands at 7 k-points, spin-polarised): 26 s on 32 vCPUs (AMD EPYC).", "r²SCAN+rVV10 single point with independent-particle optics (18 atoms, 64 k-points, 230 bands, k·p interpolation between the k-points, spin-polarised): 3.4 min on 16 vCPUs (Intel Xeon).", "r²SCAN+rVV10 single point with independent-particle optics (18 atoms, 64 k-points, 1 k-point for the optics, 46 empty bands, spin-polarised): 1.9 min on 16 vCPUs (Intel Xeon).", "Together these used 97 vCPU-minutes."]}}